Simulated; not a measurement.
{"formula": "C6H8Cl3NO", "space_group": "P2_1/c", "property": "refractive index and optical absorption", "method": {"name": "r²SCAN+rVV10 by independent particles, moved to HSE06's gap, without excitons, local fields, phonons or spin–orbit coupling", "program": "dft", "known_error": "In our tests on three crystals of molecules or rare-gas atoms the refractive index was 6 to 9% too high, partly because their relaxed cells are denser than the measured ones."}, "notes": ["Local fields, which are strong in a molecule or a molecular ion, would lower the index most along its bonds, and can halve the birefringence, though they hardly changed a carbonate's.", "The onsets rest on HSE06's gap, which is too narrow in such crystals, and leave out excitons, which lower a real edge and so take back much of that error, or reverse it. In our two tests, that gap lay 0.3 and 0.4 eV above the measured edge of absorption.", "Coordinates of k are in the reciprocal axes of the conventional cell.", "The remaining notes are on the crystal's structure and ground state.", "In a crystal of molecules, the gap in r²SCAN+rVV10 was typically 35 to 45% narrower than by G₀W₀ in our tests."], "structure": {"cell": {"a": 7.527, "b": 6.321, "c": 19.809, "beta": 106.3}, "sites": [["C", "4e", 0.1411, 0.1709, 0.4367], ["C", "4e", 0.1719, 0.1974, 0.5086], ["C", "4e", 0.2039, 0.5108, 0.9109], ["C", "4e", 0.2626, 0.0411, 0.5547], ["C", "4e", 0.2947, 0.6682, 0.9565], ["C", "4e", 0.3223, 0.6405, 0.0282], ["H", "4e", 0.0366, 0.5925, 0.8132], ["H", "4e", 0.1241, 0.1609, 0.0289], ["H", "4e", 0.1903, 0.0968, 0.3097], ["H", "4e", 0.2631, 0.6551, 0.825], ["H", "4e", 0.2842, 0.0606, 0.6107], ["H", "4e", 0.3443, 0.6916, 0.436], ["H", "4e", 0.3434, 0.5469, 0.2804], ["H", "4e", 0.513, 0.6998, 0.298], ["O", "4e", 0.3994, 0.6663, 0.3103], ["N", "4e", 0.1724, 0.5401, 0.8361], ["Cl", "4e", 0.0234, 0.1373, 0.879], ["Cl", "4e", 0.2224, 0.2252, 0.7212], ["Cl", "4e", 0.4344, 0.6647, 0.586]], "relaxed_in": "r²SCAN+rVV10", "starting_structure": "a measured one from the Crystallography Open Database"}, "values": {"refractive_index_at_long_wavelengths": 1.73, "electronic_permittivity": 2.98, "refractive_index_at_589_nm": 1.76, "refractive_index_at_589_nm_by_polarisation": {"at 7° from a": 1.63, "along b": 1.81, "nearly perpendicular to the ab plane": 1.84}, "birefringence_at_long_wavelengths": 0.189, "birefringence_at_589_nm": 0.212, "abbe_number": 27, "onset_of_direct_absorption_at_1_per_μm_eV": 4.84, "onset_above_band_gap_eV": 0.23, "onset_of_direct_absorption_at_10_per_μm_eV": 4.95, "direct_absorption_at_589_nm_per_μm": 0, "efficiency_of_an_ideal_solar_cell_0.5_μm_thick_by_direct_absorption_percent": 0.0}, "ground_state": {"method": "r²SCAN+rVV10", "program": "dft", "energy_above_hull_meV_per_atom": 184, "magnetic_order": "none"}, "notes_on_the_results": {"notes": ["Every transition is moved up by 0.81 eV, which makes the least direct gap 4.71 eV, as in HSE06. The band gap in HSE06 is 4.62 eV, and without phonons nothing is absorbed between the two.", "The transition across r²SCAN+rVV10's least direct gap, at the zone-boundary point k = (0.5, 0.5, 0), is forbidden or nearly so: its Kane energy 2|p|²/m is under 0.01 eV. The first transition at that point whose mean Kane energy is 1 eV or more lies 0.26 eV higher.", "Some polarisation reaches 1 per μm at 4.80 eV, and at 4.95 eV all of them do, a spread of 0.15 eV. The first polarisation lies along b and the last at 6° from c, 90° apart.", "Up to 12 eV, the mean ε₂, smoothed by 0.1 eV, has peaks of 3.5 at 6.0 eV, 1.1 at 7.4 eV, 1.5 at 8.9 eV and 3.6 at 11.1 eV."]}, "run_times": {"this_property": ["HSE06 single point with band energies (76 atoms, 9 k-points, bands at 7 k-points): 55 s on 32 vCPUs (Intel Xeon).", "r²SCAN+rVV10 single point with independent-particle optics (76 atoms, 24 k-points, 12-point k-mesh for the optics, 332 bands, k·p interpolation between the k-points): 37 s on 16 vCPUs (AMD EPYC).", "r²SCAN+rVV10 single point with independent-particle optics (76 atoms, 24 k-points, 1 k-point for the optics, 122 empty bands): 54 s on 16 vCPUs (Intel Xeon).", "Together these used 54 vCPU-minutes."]}}